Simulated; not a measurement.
{"series": "Wet etching by HF, with 3 further water molecules: M(OH)F(H₂O)–OM(OH)₂(H₂O)", "what_changes": "the element M", "about": "These values are gathered from the members' own records, and the series may have further members that aren't given here. A pair of members is compared in the methods that have both. The methods disagree on it if two put it in opposite orders, each by more than any stated margin, and it's otherwise too close to tell if one is within that margin. Signs are counted likewise. A percentage is null where the mean size is within the margin. Agreement between methods doesn't show that they're right.", "quantities": [{"quantity": "the free-energy barrier at 25 °C, in kJ/mol, as the largest rise from the separate reactants, their complex or an intermediate", "methods_and_checks": ["Each cluster is a free molecule, whose name gives the bond that breaks after a dash, or as atoms 1 and 2 of its SMILES, and one step's rate isn't a film's etch rate. The functionals' values are def2-TZVPD single points by PySCF 2.15.1, in SMD water unless another continuum is named, on B3LYP-D4's structures, which a learned potential proposed, and with B3LYP-D4's vibrations. Any CCSD(T) is Psi4 1.11's DLPNO, with MP2's correction to the basis limit and ωB97M-V's solvation. The separate reactants are the cluster alone, and the etchant with its waters, each at 1 mol/L but for water, which is pure. Every method's barrier is along the path whose top is the lowest found by ωB97M-V, though it may start from a minimum beside that path, and every method's highest free energy is on that same path, which needn't be the lowest by the other methods. These calculations missed their check against measurements. ωB97M-V's barriers are 13 kJ/mol (17%) off on average for molecules in water, and order 49 of 53 clearly different pairs rightly, but its differences are about as far off as the measured ones are large. Against films' etch rates it's 27 kJ/mol (30%) off for Si, Ge and their compounds, and 44 (54%) too low for metals' oxides. It orders only 24 of 35 clear pairs of films rightly, and wrongly makes nitride faster than silica in dilute HF, and Ge slower than Si in H₂O₂.", "A metal starts with at most four neighbours here, fewer than it has in many solids, and so may react far more easily than its film. Its levels include its uptake of water, which is taken to be fast, so they aren't like for like with a nonmetal's. It can take up only the case's own few waters, which it shares with any second metal, so it may still have too few."], "members": [{"member": "Al(OH)F(H₂O)–OAl(OH)₂(H₂O)", "note": "Binding first. The cluster's form has OH(Al) and OH(Al)(Al) in place of the named form's O(Al)(Al) and OH₂(Al), since none was found that is clearly lower by ωB97M-V.", "ωB97M-V": 49.8, "PBE0-D3(BJ)": 47.2, "r²SCAN-D4": 45.9, "LC-ωPBE-D3(BJ)": 51.2, "ωB97M-V in C-PCM": 55.0}, {"member": "Ga(OH)F(H₂O)–OGa(OH)₂(H₂O)", "note": "Binding first. The cluster's form has OH(Ga) and OH(Ga)(Ga) in place of the named form's O(Ga)(Ga) and OH₂(Ga), since none was found that is clearly lower by ωB97M-V.", "ωB97M-V": 41.3, "PBE0-D3(BJ)": 33.3, "r²SCAN-D4": 35.8, "LC-ωPBE-D3(BJ)": 37.8, "ωB97M-V in C-PCM": 41.6}, {"member": "In(OH)F(H₂O)–OIn(OH)₂(H₂O)", "note": "Binding first. The cluster's form has OH(In) and OH(In)(In) in place of the named form's O(In)(In) and OH₂(In), since none was found that is clearly lower by ωB97M-V.", "ωB97M-V": 45.2, "PBE0-D3(BJ)": 42.5, "r²SCAN-D4": 40.7, "LC-ωPBE-D3(BJ)": 41.8, "ωB97M-V in C-PCM": 48.6}, {"member": "Sc(OH)F(H₂O)–OSc(OH)₂(H₂O)", "note": "Binding first. The cluster's form has OH(Sc) and OH(Sc)(Sc) in place of the named form's O(Sc)(Sc) and OH₂(Sc), since none was found that is clearly lower by ωB97M-V.", "ωB97M-V": 50.4, "PBE0-D3(BJ)": 39.8, "r²SCAN-D4": 41.5, "LC-ωPBE-D3(BJ)": 45.4, "ωB97M-V in C-PCM": 53.4}, {"member": "Y(OH)F(H₂O)–OY(OH)₂(H₂O)", "note": "Binding first. The cluster's form has OH(Y) and OH(Y)(Y) in place of the named form's O(Y)(Y) and OH₂(Y), since none was found that is clearly lower by ωB97M-V.", "ωB97M-V": 36.7, "PBE0-D3(BJ)": 24.4, "r²SCAN-D4": 29.3, "LC-ωPBE-D3(BJ)": 29.9, "ωB97M-V in C-PCM": 49.1}], "agreement": {"margin": 4.0, "all methods": {"on_each_member's_sign": {"agree": 5, "disagree": 0}, "on_each_pair's_order": {"agree": 5, "disagree": 1, "too_close_to_tell": 4}}, "PBE0-D3(BJ) against ωB97M-V": {"on_each_member's_sign": {"agree": 5, "disagree": 0}, "on_each_pair's_order": {"agree": 7, "disagree": 0, "too_close_to_tell": 3}, "mean_difference": -7.24, "mean_absolute_difference_as_percent_of_the_mean_size": 16.2, "mean_absolute_difference_in_changes_between_members_as_percent_of_their_mean_size": 76.0}, "r²SCAN-D4 against ωB97M-V": {"on_each_member's_sign": {"agree": 5, "disagree": 0}, "on_each_pair's_order": {"agree": 7, "disagree": 0, "too_close_to_tell": 3}, "mean_difference": -6.04, "mean_absolute_difference_as_percent_of_the_mean_size": 13.5, "mean_absolute_difference_in_changes_between_members_as_percent_of_their_mean_size": 35.9}, "LC-ωPBE-D3(BJ) against ωB97M-V": {"on_each_member's_sign": {"agree": 5, "disagree": 0}, "on_each_pair's_order": {"agree": 7, "disagree": 0, "too_close_to_tell": 3}, "mean_difference": -3.46, "mean_absolute_difference_as_percent_of_the_mean_size": 9.0, "mean_absolute_difference_in_changes_between_members_as_percent_of_their_mean_size": 50.1}, "ωB97M-V in C-PCM against ωB97M-V": {"on_each_member's_sign": {"agree": 5, "disagree": 0}, "on_each_pair's_order": {"agree": 6, "disagree": 1, "too_close_to_tell": 3}, "mean_difference": 4.86, "mean_absolute_difference_as_percent_of_the_mean_size": 10.9, "mean_absolute_difference_in_changes_between_members_as_percent_of_their_mean_size": 73.5}}}, {"quantity": "the path's highest free energy above the separate reactants at 25 °C, in kJ/mol", "methods_and_checks": ["Each cluster is a free molecule, whose name gives the bond that breaks after a dash, or as atoms 1 and 2 of its SMILES, and one step's rate isn't a film's etch rate. The functionals' values are def2-TZVPD single points by PySCF 2.15.1, in SMD water unless another continuum is named, on B3LYP-D4's structures, which a learned potential proposed, and with B3LYP-D4's vibrations. Any CCSD(T) is Psi4 1.11's DLPNO, with MP2's correction to the basis limit and ωB97M-V's solvation. The separate reactants are the cluster alone, and the etchant with its waters, each at 1 mol/L but for water, which is pure. Every method's barrier is along the path whose top is the lowest found by ωB97M-V, though it may start from a minimum beside that path, and every method's highest free energy is on that same path, which needn't be the lowest by the other methods. These calculations missed their check against measurements. ωB97M-V's barriers are 13 kJ/mol (17%) off on average for molecules in water, and order 49 of 53 clearly different pairs rightly, but its differences are about as far off as the measured ones are large. Against films' etch rates it's 27 kJ/mol (30%) off for Si, Ge and their compounds, and 44 (54%) too low for metals' oxides. It orders only 24 of 35 clear pairs of films rightly, and wrongly makes nitride faster than silica in dilute HF, and Ge slower than Si in H₂O₂.", "A metal starts with at most four neighbours here, fewer than it has in many solids, and so may react far more easily than its film. Its levels include its uptake of water, which is taken to be fast, so they aren't like for like with a nonmetal's. It can take up only the case's own few waters, which it shares with any second metal, so it may still have too few."], "members": [{"member": "Al(OH)F(H₂O)–OAl(OH)₂(H₂O)", "ωB97M-V": -10.6, "PBE0-D3(BJ)": 3.2, "r²SCAN-D4": -13.6, "LC-ωPBE-D3(BJ)": -5.4, "ωB97M-V in C-PCM": -15.5}, {"member": "Ga(OH)F(H₂O)–OGa(OH)₂(H₂O)", "ωB97M-V": 4.5, "PBE0-D3(BJ)": 11.7, "r²SCAN-D4": -6.5, "LC-ωPBE-D3(BJ)": 14.2, "ωB97M-V in C-PCM": -5.7}, {"member": "In(OH)F(H₂O)–OIn(OH)₂(H₂O)", "ωB97M-V": -48.3, "PBE0-D3(BJ)": -23.5, "r²SCAN-D4": -56.3, "LC-ωPBE-D3(BJ)": -34.3, "ωB97M-V in C-PCM": -74.2}, {"member": "Sc(OH)F(H₂O)–OSc(OH)₂(H₂O)", "ωB97M-V": -78.3, "PBE0-D3(BJ)": -51.4, "r²SCAN-D4": -74.2, "LC-ωPBE-D3(BJ)": -65.6, "ωB97M-V in C-PCM": -98.0}, {"member": "Y(OH)F(H₂O)–OY(OH)₂(H₂O)", "ωB97M-V": -91.7, "PBE0-D3(BJ)": -71.5, "r²SCAN-D4": -90.5, "LC-ωPBE-D3(BJ)": -83.9, "ωB97M-V in C-PCM": -136.5}], "agreement": {"margin": 4.0, "all methods": {"on_each_member's_sign": {"agree": 3, "disagree": 1, "too_close_to_tell": 1}, "on_each_pair's_order": {"agree": 10, "disagree": 0}}, "PBE0-D3(BJ) against ωB97M-V": {"on_each_member's_sign": {"agree": 4, "disagree": 0, "too_close_to_tell": 1}, "on_each_pair's_order": {"agree": 10, "disagree": 0}, "mean_difference": 18.6, "mean_absolute_difference_as_percent_of_the_mean_size": 39.8, "mean_absolute_difference_in_changes_between_members_as_percent_of_their_mean_size": 19.4}, "r²SCAN-D4 against ωB97M-V": {"on_each_member's_sign": {"agree": 4, "disagree": 1}, "on_each_pair's_order": {"agree": 10, "disagree": 0}, "mean_difference": -3.34, "mean_absolute_difference_as_percent_of_the_mean_size": 11.7, "mean_absolute_difference_in_changes_between_members_as_percent_of_their_mean_size": 15.1}, "LC-ωPBE-D3(BJ) against ωB97M-V": {"on_each_member's_sign": {"agree": 5, "disagree": 0}, "on_each_pair's_order": {"agree": 10, "disagree": 0}, "mean_difference": 9.88, "mean_absolute_difference_as_percent_of_the_mean_size": 21.2, "mean_absolute_difference_in_changes_between_members_as_percent_of_their_mean_size": 8.7}, "ωB97M-V in C-PCM against ωB97M-V": {"on_each_member's_sign": {"agree": 4, "disagree": 1}, "on_each_pair's_order": {"agree": 10, "disagree": 0}, "mean_difference": -21.1, "mean_absolute_difference_as_percent_of_the_mean_size": 45.2, "mean_absolute_difference_in_changes_between_members_as_percent_of_their_mean_size": 36.7}}}, {"quantity": "the free energy of the whole reaction with the neutral reagent, between separate molecules with no explicit water at 25 °C, in kJ/mol", "methods_and_checks": ["Each cluster is a free molecule, whose name gives the bond that breaks after a dash, or as atoms 1 and 2 of its SMILES, and one step's rate isn't a film's etch rate. The functionals' values are def2-TZVPD single points by PySCF 2.15.1, in SMD water unless another continuum is named, on B3LYP-D4's structures, which a learned potential proposed, and with B3LYP-D4's vibrations. Any CCSD(T) is Psi4 1.11's DLPNO, with MP2's correction to the basis limit and ωB97M-V's solvation. The separate reactants are the cluster alone, and the etchant with its waters, each at 1 mol/L but for water, which is pure.", "Against eight measured equilibria, ωB97M-V's net reactions are 28 kJ/mol (109%) too favourable for the four in which HF replaces a borate's OH, and 6 (47%) off on average for the rest.", "Against the NBS tables (Wagman et al., J. Phys. Chem. Ref. Data 11, Suppl. 2, 1982), ωB97M-V in SMD hydrates a lone HF 14 kJ/mol (43%) too weakly, and a water 4 kJ/mol (16%) too strongly, which by itself makes the side with HF too high."], "members": [{"member": "Al(OH)F(H₂O)–OAl(OH)₂(H₂O)", "note": "The form of [OH][Al]([OH])(<-[OH2])[O][Al]([OH])(<-[OH2])[F] that is used has OH(Al) and OH(Al)(Al) in place of the named form's O(Al)(Al) and OH₂(Al), since none was found that is clearly lower by ωB97M-V.", "ωB97M-V": -19.5, "PBE0-D3(BJ)": -11.6, "r²SCAN-D4": -14.7, "LC-ωPBE-D3(BJ)": -15.4, "CCSD(T)": -21.8, "ωB97M-V in C-PCM": -7.1}, {"member": "Ga(OH)F(H₂O)–OGa(OH)₂(H₂O)", "note": "The form of [OH][Ga]([OH])(<-[OH2])[O][Ga]([OH])(<-[OH2])[F] that is used has OH(Ga) and OH(Ga)(Ga) in place of the named form's O(Ga)(Ga) and OH₂(Ga), since none was found that is clearly lower by ωB97M-V.", "ωB97M-V": -0.5, "PBE0-D3(BJ)": 5.8, "r²SCAN-D4": 3.1, "LC-ωPBE-D3(BJ)": 2.4, "CCSD(T)": -1.2, "ωB97M-V in C-PCM": 10.5}, {"member": "In(OH)F(H₂O)–OIn(OH)₂(H₂O)", "note": "The form of [OH][In]([OH])(<-[OH2])[O][In]([OH])(<-[OH2])[F] that is used has OH(In) and OH(In)(In) in place of the named form's O(In)(In) and OH₂(In), since none was found that is clearly lower by ωB97M-V.", "ωB97M-V": -1.0, "PBE0-D3(BJ)": 4.0, "r²SCAN-D4": 3.9, "LC-ωPBE-D3(BJ)": -2.4, "CCSD(T)": 1.0, "ωB97M-V in C-PCM": 7.0}, {"member": "Sc(OH)F(H₂O)–OSc(OH)₂(H₂O)", "note": "The form of [OH][Sc]([OH])(<-[OH2])[O][Sc]([OH])(<-[OH2])[F] that is used has OH(Sc) and OH(Sc)(Sc) in place of the named form's O(Sc)(Sc) and OH₂(Sc), since none was found that is clearly lower by ωB97M-V.", "ωB97M-V": -32.3, "PBE0-D3(BJ)": -25.4, "r²SCAN-D4": -30.0, "LC-ωPBE-D3(BJ)": -31.4, "CCSD(T)": -27.7, "ωB97M-V in C-PCM": -21.5}, {"member": "Y(OH)F(H₂O)–OY(OH)₂(H₂O)", "note": "The form of [OH][Y]([OH])(<-[OH2])[O][Y]([OH])(<-[OH2])[F] that is used has OH(Y) and OH(Y)(Y) in place of the named form's O(Y)(Y) and OH₂(Y), since none was found that is clearly lower by ωB97M-V.", "ωB97M-V": -32.6, "PBE0-D3(BJ)": -25.9, "r²SCAN-D4": -29.9, "LC-ωPBE-D3(BJ)": -32.0, "CCSD(T)": -30.9, "ωB97M-V in C-PCM": -18.8}], "agreement": {"margin": 4.0, "all methods": {"on_each_member's_sign": {"agree": 3, "disagree": 0, "too_close_to_tell": 2}, "on_each_pair's_order": {"agree": 8, "disagree": 0, "too_close_to_tell": 2}}, "PBE0-D3(BJ) against ωB97M-V": {"on_each_member's_sign": {"agree": 3, "disagree": 0, "too_close_to_tell": 2}, "on_each_pair's_order": {"agree": 8, "disagree": 0, "too_close_to_tell": 2}, "mean_difference": 6.56, "mean_absolute_difference_as_percent_of_the_mean_size": 38.2, "mean_absolute_difference_in_changes_between_members_as_percent_of_their_mean_size": 6.7}, "r²SCAN-D4 against ωB97M-V": {"on_each_member's_sign": {"agree": 3, "disagree": 0, "too_close_to_tell": 2}, "on_each_pair's_order": {"agree": 8, "disagree": 0, "too_close_to_tell": 2}, "mean_difference": 3.66, "mean_absolute_difference_as_percent_of_the_mean_size": 21.3, "mean_absolute_difference_in_changes_between_members_as_percent_of_their_mean_size": 7.6}, "LC-ωPBE-D3(BJ) against ωB97M-V": {"on_each_member's_sign": {"agree": 3, "disagree": 0, "too_close_to_tell": 2}, "on_each_pair's_order": {"agree": 8, "disagree": 0, "too_close_to_tell": 2}, "mean_difference": 1.42, "mean_absolute_difference_as_percent_of_the_mean_size": 11.5, "mean_absolute_difference_in_changes_between_members_as_percent_of_their_mean_size": 13.9}, "CCSD(T) against ωB97M-V": {"on_each_member's_sign": {"agree": 3, "disagree": 0, "too_close_to_tell": 2}, "on_each_pair's_order": {"agree": 8, "disagree": 0, "too_close_to_tell": 2}, "mean_difference": 1.06, "mean_absolute_difference_as_percent_of_the_mean_size": 13.2, "mean_absolute_difference_in_changes_between_members_as_percent_of_their_mean_size": 17.3}, "ωB97M-V in C-PCM against ωB97M-V": {"on_each_member's_sign": {"agree": 3, "disagree": 0, "too_close_to_tell": 2}, "on_each_pair's_order": {"agree": 8, "disagree": 0, "too_close_to_tell": 2}, "mean_difference": 11.2, "mean_absolute_difference_as_percent_of_the_mean_size": 65.2, "mean_absolute_difference_in_changes_between_members_as_percent_of_their_mean_size": 13.8}}}]}